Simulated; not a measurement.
{"formula": "KNaAmF6", "space_group": "P-1", "property": "orbital make-up of the electronic states", "method": {"name": "r²SCAN, with Löwdin's projections of the states", "program": "our DFT code", "known_error": "In our tests on 61 crystals, our DFT code and VASP agreed within 0.05 eV on a centre and 1 point on a share nine times in ten, but another choice of orbitals often changes a share by 10 to 60% of itself, and typically moves a centre by 0.1 eV, or by 0.3 for an early metal's d and 0.7 for a metal's p."}, "notes": ["Our DFT code projects the states on free atoms' orbitals, made orthogonal by Löwdin's method, and our own script averages over energy, so counts and shares are approximate.", "A shell's centre is the mean energy of the middle 80% of its filled states, over all its element's atoms, and its marks are the means around their 10% and 90% points. Its count includes its share of the bonds, so a formally empty shell has one too.", "What a shell has below the lowest energy that is counted, as in the 2s bands of N, O and F, is left out, so its count can be short.", "Energies are from the valence-band top, and states are counted down to −12 eV, or −17 for K 3p. A shell may have gaps between its marks, so its centre is a mean and needn't be a level. Weight in a distant band can pull a mark far out, and the centre too.", "In reality the 5f states of Am are much changed by spin–orbit coupling and by correlation, which are left out, so their figures are only a rough guide.", "The shares of the highest filled and the lowest empty state are means over any states that are degenerate with them. Those within 0.3 eV can differ, since a flatter band nearby can outweigh that state.", "The rest of the states lies in shells that aren't named, such as most elements' outer s, or in no orbital, as between the atoms. Most metals' empty p shells aren't projected on, so their neighbours' counts and shares take in part of that weight.", "The d shell of Am is wide enough to take in part of the neighbours' states, so its weight in the filled states can be too high.", "The remaining notes are on the crystal's structure and ground state.", "Nearly all the compounds of Am from which the hull is built are copies of like elements' compounds, so a missing competing phase is likelier than usual.", "A partly filled 5f shell has several states in r²SCAN, and a calculation can end in one that is up to 0.1 eV per atom above the lowest, with another gap and another ranking of the magnetic orders. An order of the 5f electrons can distort a crystal far more here than it really does: in our tests it strained a cubic one by 3.5%. In our tests against measurement, r²SCAN bound trivalent americium too weakly, by about 0.8 eV for each Am atom, and tetravalent by 0.4. So it can make americium divalent where it really isn't.", "r²SCAN puts the filled 5f levels of americium too high and the empty ones too low, so the real gap may be much wider than r²SCAN's, as it was by 1.5 to 2 eV in our tests of three dioxides.", "r²SCAN can choose the wrong magnetic order, or give one to a crystal that really has none."], "caution": "The crystal's structure or ground state is in some doubt; see the notes after the results.", "structure": {"cell": {"a": 6.134, "b": 6.2, "c": 7.707, "alpha": 89.42, "beta": 89.68, "gamma": 60.43}, "sites": [["K", "2i", 0.1705, 0.1595, 0.3892], ["Na", "2i", 0.4935, 0.5073, 0.7817], ["Am", "2i", 0.1617, 0.1773, 0.8788], ["F", "2i", 0.0857, 0.8236, 0.8982], ["F", "2i", 0.1225, 0.7636, 0.3173], ["F", "2i", 0.1822, 0.4301, 0.0978], ["F", "2i", 0.236, 0.3783, 0.673], ["F", "2i", 0.3911, 0.8854, 0.6889], ["F", "2i", 0.4372, 0.8697, 0.087]], "relaxed_in": "r²SCAN", "starting_structure": "a guess, made by putting other elements into another crystal's structure, with its cell estimated from like compounds, by learned potentials and a fit to DFT's volumes"}, "values": {"filled_shells": {"K 3p": {"electrons_per_atom": 6.0, "centre_eV": -10.39, "lower_mark_eV": -10.5, "upper_mark_eV": -10.3}, "Am 6d": {"electrons_per_atom": 1.1, "centre_eV": -3.8, "lower_mark_eV": -4.4, "upper_mark_eV": -2.6}, "Am 5f": {"electrons_per_atom": 5.6, "centre_eV": -1.26, "lower_mark_eV": -3.3, "upper_mark_eV": -0.1}, "F 2p": {"electrons_per_atom": 5.6, "centre_eV": -2.66, "lower_mark_eV": -4.1, "upper_mark_eV": -1.6}}, "shares_within_0.3_eV_of_the_valence_band_top_percent": {"Am 5f": 78, "F 2p": 19, "the rest": 2}, "shares_within_0.3_eV_of_the_conduction_band_bottom_percent": {"Am 5f": 82, "F 2p": 15, "Am 6d": 1, "the rest": 2}, "shares_of_the_highest_filled_state_percent": {"Am 5f": 77, "F 2p": 21, "the rest": 2}, "shares_of_the_lowest_empty_state_percent": {"Am 5f": 85, "F 2p": 13, "the rest": 2}, "other_spins_edge_below_the_valence_band_top_eV": 1.47, "other_spins_edge_above_the_conduction_band_bottom_eV": 1.9, "top_and_bottom_have_opposite_spins": false}, "ground_state": {"method": "r²SCAN", "program": "our DFT code", "energy_above_hull_meV_per_atom": 10, "magnetic_order": "ferromagnetic", "kind_of_order_is_decided_in_this_method": false}, "notes_on_the_results": {"notes": ["The highest energy at which K 3p holds most of the states is −10.33 eV, and the next band begins 5.75 eV above that.", "The remaining notes are on the crystal's structure and ground state.", "The crystal's relaxation began in space group P-3 with 18 atoms in the primitive cell, and didn't keep that symmetry.", "The ground state's moments on americium are the spins alone, without the orbital moments that spin–orbit coupling brings. The real moments on americium, and their order, may be quite different, or they may vanish.", "The magnetic order is undecided, since the lowest states are too close to rank with confidence."]}, "run_times": {"this_property": ["Our DFT code, r²SCAN single point with density of states (18 atoms, 144 k-points, 968-point k-mesh for the density of states, spin-polarised): 4.7 min on 16 vCPUs (Intel Xeon)."]}}